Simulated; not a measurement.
{"formula": "VPS4", "space_group": "C2/m", "property": "orbital make-up of the electronic states", "method": {"name": "r²SCAN+rVV10, with Löwdin's projections of the states", "program": "our DFT code", "known_error": "In our tests on 61 crystals, our DFT code and VASP agreed within 0.05 eV on a centre and 1 point on a share nine times in ten, but another choice of orbitals often changes a share by 10 to 60% of itself, and typically moves a centre by 0.1 eV, or by 0.3 for an early metal's d and 0.7 for a metal's p."}, "notes": ["Our DFT code projects the states on free atoms' orbitals, made orthogonal by Löwdin's method, and our own script averages over energy, so counts and shares are approximate.", "A shell's centre is the mean energy of the middle 80% of its filled states, over all its element's atoms, and its marks are the means around their 10% and 90% points. Its count includes its share of the bonds, so a formally empty shell has one too.", "Energies are from the valence-band top, and states are counted down to −17 eV. A shell may have gaps between its marks, so its centre is a mean and needn't be a level. Weight in a distant band can pull a mark far out, and the centre too.", "The shares of the highest filled and the lowest empty state are means over any states that are degenerate with them. Those within 0.3 eV can differ, since a flatter band nearby can outweigh that state.", "The rest of the states lies in shells that aren't named, such as most elements' outer s, or in no orbital, as between the atoms. Most metals' empty p shells aren't projected on, so their neighbours' counts and shares take in part of that weight.", "The remaining notes are on the crystal's structure and ground state.", "Without a U, the gap in r²SCAN+rVV10 of a compound with moments on an open d shell can be several times too narrow.", "r²SCAN+rVV10 can choose the wrong magnetic order, or give one to a crystal that really has none."], "structure": {"cell": {"a": 10.899, "b": 7.277, "c": 6.225, "beta": 91.45}, "sites": [["V", "4g", 0, 0.247, 0], ["P", "4i", 0.3013, 0, 0.1685], ["S", "4i", 0.1098, 0, 0.1981], ["S", "4i", 0.3671, 0, 0.8604], ["S", "8j", 0.1313, 0.2646, 0.699]], "relaxed_in": "r²SCAN+rVV10", "starting_structure": "a calculated one from the Open Quantum Materials Database"}, "values": {"filled_shells": {"V 3d": {"electrons_per_atom": 3.6, "centre_eV": -1.8, "lower_mark_eV": -5.5, "upper_mark_eV": -0.2}, "P 3p": {"electrons_per_atom": 2.8, "centre_eV": null, "lower_mark_eV": null, "upper_mark_eV": -4.6}, "S 3p": {"electrons_per_atom": 4.5, "centre_eV": -3.25, "lower_mark_eV": -6.6, "upper_mark_eV": -1.3}}, "shares_within_0.3_eV_of_the_valence_band_top_percent": {"V 3d": 58, "S 3p": 38, "P 3p": 1, "the rest": 4}, "shares_within_0.3_eV_of_the_conduction_band_bottom_percent": {"V 3d": 75, "S 3p": 20, "P 3p": 2, "the rest": 4}, "shares_of_the_highest_filled_state_percent": {"V 3d": 60, "S 3p": 37, "the rest": 2}, "shares_of_the_lowest_empty_state_percent": {"V 3d": 72, "S 3p": 18, "P 3p": 2, "the rest": 8}}, "ground_state": {"method": "r²SCAN+rVV10", "program": "our DFT code", "energy_above_hull_meV_per_atom": 0, "magnetic_order": "antiferromagnetic"}, "notes_on_the_results": {"notes": ["Part of P 3p lies far down, among the s bands, which pull its lower mark down to −13.8 eV, and can pull its centre too, which comes out at −8.37 eV, so neither is given as a value."]}, "run_times": {"this_property": ["Our DFT code, r²SCAN+rVV10 single point with density of states (24 atoms, 5×5×5 k-mesh, 9×9×9 k-mesh for the density of states, spin-polarised): 2.9 min on 16 vCPUs (AMD EPYC)."]}}